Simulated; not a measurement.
{"formula": "LaPd4As2", "space_group": "P4_2/mnm", "property": "optical response and colour of a metal", "method": {"name": "r²SCAN", "program": "dft", "known_error": "In our tests on 21 metals, its reflectance near 633 nm missed the measured one by 4 percentage points in the median, but by 19 to 28 in copper, TiN and AuAl₂, and in an earlier test by 38 in VN."}, "notes": ["The spectrum is that of independent particles, without local fields or spin–orbit coupling. The free electrons' damping isn't calculated, but taken as 0.1 eV. The transitions between bands are smeared by 0.1 eV, and their lifetimes, which would smooth peaks and dips, are left out.", "A reflectance is a flat surface's at normal incidence, and the colour is that of its mirror reflection in daylight. They and ε are means over polarisations. The film is free-standing and has that mean ε, and the sunlight is AM1.5G. The sphere is far smaller than the wavelength, and a value for a range is a mean over photon energy.", "r²SCAN misplaces the f levels of La, so the transitions from or to them are unreliable.", "The lowest plasmon is taken as the first energy at which ε₁ rises through zero with an ε₂ under 2, or under 5 if that zero is sharp. The strongest peak of energy loss can lie far higher. Over 8 eV ε₁ often grazes zero, so the plasmon can be many eV wide, and another zero could have counted. Its energy hasn't been tested against measurement."], "values": {"unscreened_plasma_energy_of_free_electrons_eV": 3.61, "least_unscreened_plasma_energy_over_polarisations_eV": 2.94, "polarisation_of_plasmon_and_onset": "along c", "lowest_plasmon_eV": 13.43, "interband_onset_eV": null, "reflectance_percent": {"450 nm": 47, "550 nm": 50, "633 nm": 55, "650 nm": 56}, "permittivity_at_633_nm": {"ε1": -2.6, "ε2": 16}, "interband_ε2": {"0.5 eV": 46, "0.75 eV": 35, "1 eV": 34, "1.25 eV": 27, "1.5 eV": 19, "2 eV": 16, "3 eV": 10, "5 eV": 7.3}, "plasmonic_quality_−ε1/ε2_at_633_nm": 0.16, "colour_CIELAB": {"L*": 76, "a*": 2, "b*": 4, "C*": 4}, "sunlight_absorbed_by_an_opaque_piece_percent": 44, "daylight_through_a_10_nm_film_percent": 30, "width_of_hyperbolic_range_eV": 0.0, "absorption_of_a_small_sphere_in_water_um2_per_um3": {"400 to 700 nm": 19, "700 to 1350 nm": 5.6}, "mean_interband_ε2_from_800_to_2500_nm": 31}, "structure": {"cell": {"a": 7.834, "c": 4.071}, "sites": [["La", "2a", 0, 0, 0], ["Pd", "8i", 0.1551, 0.593, 0], ["As", "4f", 0.2808, 0.2808, 0]], "relaxed_in": "r²SCAN", "starting_structure": "a calculated one from the Alexandria database"}, "ground_state": {"method": "r²SCAN", "program": "dft", "energy_above_hull_meV_per_atom": 0, "magnetic_order": "none"}, "notes_on_the_results": {"notes": ["The free electrons' plasma energy is 3.61 eV (2.9 across c and 4.7 along c). The plasmon is given for light polarised along c, where the crystal conducts best. That polarisation's ε₁ first rises through zero at 3.18 eV, but with an ε₂ of 8.4 that is too damped to count as a plasmon. The lowest zero that is sharp, or has little loss, is the plasmon at 13.43 eV.", "For light polarised along c, the ε₂ of the transitions between bands is already over 1 at 0.3 eV, the lowest energy that is looked at, so no onset is given. A clear window, in which it stays under 1 just above the plasmon, is looked for only where the plasmon lies under 5 eV.", "At 633 nm, depending on the polarisation, it reflects 52% across c and 61% along c, a contrast of 9 points.", "The absorption of a small sphere of it in water has no strong, clear peak between 0.5 and 5 eV, but rises to 59 μm² per μm³ by 5 eV. The sphere's plasmon needs ε₁ near −3.5 and a small ε₂.", "From 6.79 eV to 7.84 eV, ε₁ is negative for one polarisation and positive for another, and that is the widest of several such stretches. But to count as hyperbolic it has to be larger in size than ε₂ in both, and no such range is 0.05 eV wide. Within that stretch it comes nearest at 7.06 eV, where ε is 0.75 + 6.0i across c and −0.88 + 6.8i along c."]}, "run_times": {"this_property": ["r²SCAN single point with independent-particle optics (14 atoms, 224 k-points, 112-point k-mesh for the optics, 254 bands, k·p interpolation between the k-points): 3.0 min on 4 vCPUs (AMD EPYC)."]}}